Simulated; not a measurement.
{"formula": "ZrAu4", "space_group": "I4/m", "property": "electric field gradients and quadrupole couplings", "method": {"name": "r²SCAN", "program": "dft", "known_error": "These runs use's own PAW data, which differ from the ground state's."}, "notes": ["The gradients are for atoms at rest. Vzz is the tensor's principal value of largest size. A coupling is the size of eQVzz/h, for the isotope's tabulated quadrupole moment Q (Stone, IAEA, INDC(NDS)-0833, 2021).", "Spin–orbit coupling is left out, which can move the gradients at and beside Au. In our tests it moved some heavy elements' by next to nothing, and Bi's in Bi₂Se₃ by over half."], "caution": "Some of these results are doubtful; see the notes after them.", "values": {"sites": {"Zr": {"Vzz_1e21_V_per_m2": -2.99, "asymmetry": 0.0, "isotope": "91Zr", "quadrupole_coupling_size_MHz": 12.7, "highest_NQR_line_MHz": 3.81}, "Au": {"Vzz_1e21_V_per_m2": -5.38, "asymmetry": 0.03, "Vzz_axis": "at right angles to c", "isotope": "197Au", "quadrupole_coupling_size_MHz": 71.2, "highest_NQR_line_MHz": 35.6}}}, "structure": {"cell": {"a": 6.62, "c": 4.116}, "sites": [["Zr", "2a", 0, 0, 0], ["Au", "8h", 0.2036, 0.3953, 0]], "relaxed_in": "r²SCAN", "starting_structure": "a guess, made by putting other elements into another crystal's structure, and relaxing or resizing it with learned potentials"}, "ground_state": {"method": "r²SCAN", "program": "dft", "energy_above_hull_meV_per_atom": 14, "magnetic_order": "none"}, "notes_on_the_results": {"notes": ["Among the atoms of Au, Vzz lies along 2 different directions.", "By Löwdin's projections in the DFT code, Au's d orbitals hold 9.65 electrons, and dxy + dx²−y² − (dxz + dyz)/2 − dz² is −0.04, with z along the axis of Vzz. These counts move charge from anions to cations, so they compare only between sites with like neighbours, and to about 0.03 electron. A positive imbalance makes Vzz more positive, but uneven p orbitals, which aren't counted, often outweigh it.", "The gradient at Au is less sure than the known error says. Those of linear gold(I) were 11 to 38% too small, and those of square-planar gold(III) up to 1.9 mm/s off, most of all where the measured one is near zero.", "At Zr, a coarser mesh of k-points may change the gradient by up to a quarter, or by 0.04 × 10²¹ V/m² where it is small.", "The remaining notes are on the crystal's structure and ground state.", "The crystal lies 14 meV per atom above another structure of this formula, one from the Materials Project in space group Pnma."]}, "run_times": {"this_property": ["r²SCAN single point with electric field gradients (5 atoms, 4,860 k-points): 88 s on 4 vCPUs (Intel Xeon).", "r²SCAN single point with electric field gradients on a coarser k-mesh as a check (5 atoms, 2,048 k-points): 44 s on 4 vCPUs (Intel Xeon).", "r²SCAN single point (5 atoms, 1,215 k-points): 34 s on 4 vCPUs (Intel Xeon).", "Together these used 11 vCPU-minutes."]}}